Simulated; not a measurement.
{"formula": "Tb2Cu(SO4)2(OH)4", "space_group": "P2_1/c", "property": "relaxed structure and formation energy", "method": {"name": "r²SCAN", "program": "our DFT code", "known_error": "On compounds of trivalent lanthanides with 4f in the core in our tests, it missed measured volumes by 1.5% and five formation enthalpies by 0.1 eV per atom on average. Its competing phases and elements may have used any of our builds. Put on one zero, their energies agreed within 0.13 meV per atom in nine of ten, but about one magnetic run in fifty ended in another state."}, "notes": ["The hull is built from a list of measured and predicted phases of these elements, in the same method. Most of those were relaxed by a learned potential and then loosely by DFT, which in a few left the potential's cell as it was.", "A label such as H1 counts that element's sites, in the structure's order.", "Our list of phases has no other structure of this formula, so none was compared.", "Tb is calculated as trivalent, with its 4f electrons held in the core, so their moment and levels are left out. Its PAW file is pslibrary's, regenerated with an added f projector that was set by agreement with VASP.", "Holding 4f in the core leaves false steps in formation energy from one lanthanide to the next. In our tests against measurement, and relative to La₂O₃, the sesquioxides in plain r²SCAN are bound too weakly by 0.4 eV for each Pr, 0.25 for Nd and 0.1 for Sm, and too strongly by up to 0.1 for Tb to Er and 0.2 for Tm. Gd's and Lu's, with 4f in the valence, are 0.15 and 0.2 too weak on that scale. The steps are smaller in alloys. The energy above the hull mostly cancels these steps. A frozen 4f shell overstates the lanthanides' contraction. In our r²SCAN tests against measured cells, insulators' volumes were typically 2% too large with Pr or Nd and 1 to 2% too small with Dy to Tm, against 0.5% too large with Y, La or Lu. Tb's filled 4f level can really lie above the anions' bands, and narrow the gap greatly. Tb₂O₃'s measured optical gap is 3.8 eV (quoted by Gillen et al., arXiv:1208.0503), while in our test HSE06 gave 5.1 with Tb's 4f shell frozen.", "r²SCAN can choose the wrong magnetic order, or give one to a crystal that really has none."], "caution": "Some of these results are doubtful; see the notes after them.", "values": {"formation_energy_eV_per_atom": -1.98, "energy_above_hull_meV_per_atom": 0, "band_gap_eV": 1.97, "gap_is_direct": false, "least_direct_gap_eV": 2.1, "density_g_per_cm3": 4.8, "volume_Å3_per_atom": 10.56, "magnetic_order_without_4f_moments": "antiferromagnetic", "kind_of_order_is_decided_in_this_method": true, "net_moment_without_4f_moments_μB_per_formula_unit": 0.0, "dimensions_of_bonding": 3, "is_polar": false, "nearest_neighbours_Å": {"H–O": 0.97, "S–O": 1.45, "Cu–O": 1.95, "Tb–O": 2.34}, "neighbours": {"Tb": "9 O at 2.34 to 2.47 Å", "Cu": "6 O (2 at 1.95, 2 at 1.96 and 2 at 2.76 Å) [CuO₄ square, angles 86 to 94°; 2 more O at 3.20 Å]", "H1": "1 O at 0.97 Å, facing 1 O at 2.88 Å (O–H···O 139°, beyond van der Waals contact)", "H2": "1 O at 0.97 Å, facing 1 O at 1.96 Å (O–H···O 162°)", "S": "4 O at 1.45 to 1.51 Å", "O1 and O2": "1 H at 0.97 Å, 1 Cu at 1.95 to 1.96 Å and 2 Tb at 2.35 to 2.46 Å", "O3 and O4": "1 S at 1.50 to 1.51 Å and 2 Tb at 2.41 to 2.47 Å", "O5": "1 S at 1.45 Å and 1 Cu at 2.76 Å (S–O–Cu 99°)", "O6": "1 S at 1.46 Å and 1 Tb at 2.34 Å"}, "shortest_distances_of_other_pairs_Å": {"Tb–Cu": 3.38, "Tb–Tb": 3.72}, "lowest_mixture_of_other_formulas": [{"formula": "Tb(SO4)(OH)", "space_group": "P2_1/c", "share_of_atoms": 0.619, "formation_energy_eV_per_atom": -2.302, "structure_is_from": "the Materials Project"}, {"formula": "Tb2(SO4)3·8H2O", "space_group": "C2/c", "share_of_atoms": 0.244, "formation_energy_eV_per_atom": -1.598, "structure_is_from": "the Materials Project"}, {"formula": "CuO", "space_group": "C2/c", "share_of_atoms": 0.095, "formation_energy_eV_per_atom": -0.771, "structure_is_from": "the Materials Project"}, {"formula": "Tb(OH)3", "space_group": "P6_3/m", "share_of_atoms": 0.042, "formation_energy_eV_per_atom": -2.12, "structure_is_from": "the Materials Project"}], "energy_above_that_mixture_meV_per_atom": -3}, "measured": ["Measured at an unlisted temperature: a = 6.321 Å, b = 6.693 Å, c = 10.757 Å and β = 98.53° (Tang et al., Crystal Growth & Design, 2015; COD 4512967). The relaxed volume is 1.4% smaller. In the measured cell, the relaxed fractional coordinates put every atom but H within 0.07 Å of its measured place, and every H within 0.19 Å. A measured place of H is often rough, above all where it was found with X-rays, which hardly see H and put it too near the atom that it is bonded to.", "Measured: volume 10.72 Å³/atom (293 K, diffraction)."], "structure": {"cell": {"a": 6.272, "b": 6.669, "c": 10.711, "beta": 98}, "sites": [["Tb", "4e", 0.0765, 0.0079, 0.3189], ["Cu", "2a", 0, 0, 0], ["H", "4e", 0.2501, 0.7134, 0.6231], ["H", "4e", 0.2736, 0.621, 0.3867], ["S", "4e", 0.3615, 0.1693, 0.6291], ["O", "4e", 0.1051, 0.6819, 0.6373], ["O", "4e", 0.1217, 0.6574, 0.373], ["O", "4e", 0.1961, 0.0574, 0.5402], ["O", "4e", 0.2501, 0.1934, 0.744], ["O", "4e", 0.4126, 0.1399, 0.0761], ["O", "4e", 0.4495, 0.5407, 0.8389]], "relaxed_in": "r²SCAN", "before_relaxation": {"source": "a measured one from the Crystallography Open Database", "space_group": "P2_1/c", "cell": {"a": 6.321, "b": 6.693, "c": 10.757, "beta": 98.53}, "sites": [["Tb", "4e", 0.0791, 0.0068, 0.3191], ["Cu", "2a", 0, 0, 0], ["H", "4e", 0.2232, 0.7095, 0.614], ["H", "4e", 0.2669, 0.6303, 0.3759], ["S", "4e", 0.3593, 0.1713, 0.6283], ["O", "4e", 0.1015, 0.6844, 0.6377], ["O", "4e", 0.1218, 0.6566, 0.374], ["O", "4e", 0.1966, 0.057, 0.5409], ["O", "4e", 0.2529, 0.1944, 0.7434], ["O", "4e", 0.4021, 0.1388, 0.0747], ["O", "4e", 0.4508, 0.5479, 0.8404]]}}, "notes_on_the_results": {"notes": ["DFT reaches this structure both by itself and after a learned potential has taken the relaxation's first steps. No distortion of lower symmetry was looked for, except any that an order of spins or orbitals brings, so the crystal may be unstable against one.", "Through its 9 O, Tb shares faces with 2 Tb, edges with 1 Tb, 1 Cu and 1 S, and corners with 2 Cu and 3 S. Through its 6 O, Cu shares edges with 2 Tb, and corners with 4 Tb and 2 S. Through its 4 O, S shares an edge with 1 Tb, and corners with 3 Tb and 1 Cu.", "The formation energy is relative to hcp Tb (taken without spin, though weak 5d moments would lower that metal by about 20 meV per atom in r²SCAN with 4f frozen), fcc Cu, H₂ molecules, orthorhombic S₈ and O₂ molecules.", "The relaxed crystal is itself among the listed phases, one from the Materials Project, and the Materials Project or the COD lists a sample in its space group.", "The band gap is indirect, from the zone-boundary point k = (0, 0, 0.5) to the zone-boundary point k = (0, 0.5, 0.5). The least direct gap lies at the zone-boundary point k = (0, 0.5, 0). Here k is in the reciprocal axes of the conventional cell.", "Without a U, the gap in r²SCAN of a compound with moments on an open d shell can be several times too narrow."]}, "run_times": {"relaxation_and_ground_state": ["The learned potential PET-OMat, first guess at the structure, which DFT may not use (42 atoms): 14 s on 4 vCPUs (AMD EPYC).", "Our DFT code, r²SCAN single point, 14 runs (spin-polarised): from 10 s (42 atoms, 24 k-points, light settings) to 38 s (84 atoms, 12 k-points, light settings) on 16 vCPUs (AMD EPYC), summing to 5.1 min.", "Our DFT code, r²SCAN single point (42 atoms, 24 k-points, light settings): 13 s on 4 vCPUs (AMD EPYC).", "Our DFT code, r²SCAN relaxation, 2 runs (42 atoms, spin-polarised, 7 steps): 25 s (18 k-points) and 32 s (24 k-points) on 16 vCPUs (AMD EPYC).", "Our DFT code, r²SCAN single point with band energies, 2 runs (42 atoms, 90 k-points, spin-polarised): 77 s (bands at 108 k-points) and 77 s (bands at 76 k-points) on 16 vCPUs (AMD EPYC).", "Together these used 2.3 vCPU-hours."]}}